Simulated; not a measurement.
{"formula": "ZnGeP2", "space_group": "I-42d", "property": "the gap and the moments in HISS, a hybrid with two range separations", "method": {"name": "a middle-range hybrid, starting from the crystal as relaxed in r²SCAN", "program": "dft", "run_in": "HISS", "in_general": "HISS has exact exchange only at middle range (Lucero et al., 2012). Spin–orbit coupling and zero-point motion are left out. Allowing for those, in our tests it usually beat HSE06 in main-group semiconductors above 1.5 eV (tetrahedral ones mostly within 0.3), copper and silver halides, and wide-gap ionic crystals, though there it stays too narrow. Narrower gaps were too wide, and transition-metal oxides' by up to 3 eV. The DFT code gives the levels and the moments, and our own scripts find the band edges among them.", "caveats": ["The authors of HISS fitted its three parameters partly to the band gaps of a small set of solids, and this crystal may have been among them."]}, "notes": ["The DFT code calculated the crystal as relaxed in r²SCAN, with no atom moved, in HISS, which has exact exchange only at middle range, on PBE: at most 36%, where two electrons are 0.8 Å apart, and none where they meet or are far apart."], "values": {"band_gap_by_HISS_in_eV": 2.18, "excess_of_the_least_direct_gap_over_the_band_gap_by_HISS_in_eV": 0.14}, "structure": {"cell": {"a": 5.447, "c": 10.73}, "sites": [["Zn", "4a", 0, 0, 0], ["Ge", "4b", 0, 0, 0.5], ["P", "8d", 0.2542, 0.25, 0.125]], "relaxed_in": "r²SCAN", "starting_structure": "a measured one from the Crystallography Open Database"}, "notes_on_the_results": {"notes": ["Band gap (HISS): 2.18 eV, indirect, from Γ to a point near k = (0.14, 0, 1). The least direct gap is 2.32 eV, at Γ. r²SCAN's own gap is 1.43 eV, and its least direct gap is 1.63 eV. Here k is in the reciprocal axes of the conventional cell."]}, "run_times": {"this_calculation": ["HISS single point with band energies (8 atoms, 5×5×5 k-mesh, bands at 4 k-points): 50 s on 16 vCPUs (AMD EPYC)."]}}